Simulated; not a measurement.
{"series": "Lone atoms going under W(110)", "what_changes": "the guest", "about": "These values are gathered from the members' own records, and the series may have further members that aren't given here. A pair of members is compared in the methods that have both. The methods disagree on it if two put it in opposite orders, each by more than any stated margin, and it's otherwise too close to tell if one is within that margin. Signs are counted likewise. A percentage is null where the mean size is within the margin. Agreement between methods doesn't show that they're right.", "quantities": [{"quantity": "the shallow state's energy over that on the face, in eV"}, {"quantity": "the deep state's energy over that on the face, in eV", "methods_and_checks": ["Plane-wave PAW DFT in VASP 6.6.1, with its usual datasets at 450 eV. rev-vdW-DF2 made the structures, from the proposals of the learned potential PET-MAD. RPBE, BEEF-vdW and r²SCAN+rVV10 are single points on those, with all lengths scaled to each one's own lattice. The face is an ideal one, in a small cell with no other defect, and energies are electronic unless they say otherwise. The shallow zone is the first 2 to 3 Å under the face, and the deep one the next as many. The values are for one atom going under, while any others stay on the face. Our check against measurements, mostly quoted ones, had only lone atoms in pure metals, with no halogen and only two on a lattice site. It added the interstitials' zero-point energies. For the deepest H's energy against the enthalpy of solution in the bulk, in 14 cases (H), rev-vdW-DF2 was off by a mean 0.11 eV (24% of their mean size), and by 21% in the changes between them, which met our mark. The first figure is 42% in RPBE, 52% in BEEF-vdW and 23% in r²SCAN+rVV10. For the face's state against the deepest, beside the enthalpy of segregation, in 15 cases (C, S, Si and H), rev-vdW-DF2 was off by a mean 0.29 eV (23% of their mean size), and by 56% in the changes between them, which missed our mark. The first figure is 25% in RPBE, 25% in BEEF-vdW and 30% in r²SCAN+rVV10. Those on a lattice site were off by 0.70 eV (50%) and 0.75 eV (79%), against measurements that we had marked beforehand as weak. For the barriers against measured ones, most of which are of diffusion in the bulk and were set beside the inner hop's, in 15 cases (C, H, N and O), rev-vdW-DF2 was off by a mean 0.24 eV (18% of their mean size), and by 34% in the changes between them, which missed our mark. The first figure is 17% in RPBE, 19% in BEEF-vdW and 19% in r²SCAN+rVV10."], "agreement": {"margin": 0.05, "all methods": {"on_each_pair's_order": {"agree": 20, "disagree": 0, "too_close_to_tell": 1}}, "RPBE against rev-vdW-DF2": {"on_each_pair's_order": {"agree": 20, "disagree": 0, "too_close_to_tell": 1}, "mean_difference": 0.0657, "mean_absolute_difference_as_percent_of_the_mean_size": 3.2}, "BEEF-vdW against rev-vdW-DF2": {"on_each_pair's_order": {"agree": 20, "disagree": 0, "too_close_to_tell": 1}, "mean_difference": 0.106, "mean_absolute_difference_as_percent_of_the_mean_size": 3.0}, "r²SCAN+rVV10 against rev-vdW-DF2": {"on_each_pair's_order": {"agree": 21, "disagree": 0}, "mean_difference": 0.266, "mean_absolute_difference_as_percent_of_the_mean_size": 6.5}}}, {"quantity": "the barrier from the face to the shallow state, in eV"}, {"quantity": "the barrier from the shallow state to the deep state, in eV", "methods_and_checks": ["Plane-wave PAW DFT in VASP 6.6.1, with its usual datasets at 450 eV. rev-vdW-DF2 made the structures, from the proposals of the learned potential PET-MAD. RPBE, BEEF-vdW and r²SCAN+rVV10 are single points on those, with all lengths scaled to each one's own lattice. The face is an ideal one, in a small cell with no other defect, and energies are electronic unless they say otherwise. The shallow zone is the first 2 to 3 Å under the face, and the deep one the next as many. The values are for one atom going under, while any others stay on the face. Our check against measurements, mostly quoted ones, had only lone atoms in pure metals, with no halogen and only two on a lattice site. It added the interstitials' zero-point energies. For the deepest H's energy against the enthalpy of solution in the bulk, in 14 cases (H), rev-vdW-DF2 was off by a mean 0.11 eV (24% of their mean size), and by 21% in the changes between them, which met our mark. The first figure is 42% in RPBE, 52% in BEEF-vdW and 23% in r²SCAN+rVV10. For the face's state against the deepest, beside the enthalpy of segregation, in 15 cases (C, S, Si and H), rev-vdW-DF2 was off by a mean 0.29 eV (23% of their mean size), and by 56% in the changes between them, which missed our mark. The first figure is 25% in RPBE, 25% in BEEF-vdW and 30% in r²SCAN+rVV10. Those on a lattice site were off by 0.70 eV (50%) and 0.75 eV (79%), against measurements that we had marked beforehand as weak. For the barriers against measured ones, most of which are of diffusion in the bulk and were set beside the inner hop's, in 15 cases (C, H, N and O), rev-vdW-DF2 was off by a mean 0.24 eV (18% of their mean size), and by 34% in the changes between them, which missed our mark. The first figure is 17% in RPBE, 19% in BEEF-vdW and 19% in r²SCAN+rVV10."], "agreement": {"margin": 0.05, "all methods": {"on_each_pair's_order": {"agree": 6, "disagree": 0}}, "RPBE against rev-vdW-DF2": {"on_each_pair's_order": {"agree": 6, "disagree": 0}, "mean_difference": -0.035, "mean_absolute_difference_as_percent_of_the_mean_size": 1.9}, "BEEF-vdW against rev-vdW-DF2": {"on_each_pair's_order": {"agree": 6, "disagree": 0}, "mean_difference": -0.01, "mean_absolute_difference_as_percent_of_the_mean_size": 0.8}, "r²SCAN+rVV10 against rev-vdW-DF2": {"on_each_pair's_order": {"agree": 6, "disagree": 0}, "mean_difference": 0.165, "mean_absolute_difference_as_percent_of_the_mean_size": 9.2}}}, {"quantity": "the barrier from the face to the deep state, in eV", "methods_and_checks": ["Plane-wave PAW DFT in VASP 6.6.1, with its usual datasets at 450 eV. rev-vdW-DF2 made the structures, from the proposals of the learned potential PET-MAD. RPBE, BEEF-vdW and r²SCAN+rVV10 are single points on those, with all lengths scaled to each one's own lattice. The face is an ideal one, in a small cell with no other defect, and energies are electronic unless they say otherwise. The shallow zone is the first 2 to 3 Å under the face, and the deep one the next as many. The values are for one atom going under, while any others stay on the face. Our check against measurements, mostly quoted ones, had only lone atoms in pure metals, with no halogen and only two on a lattice site. It added the interstitials' zero-point energies. For the deepest H's energy against the enthalpy of solution in the bulk, in 14 cases (H), rev-vdW-DF2 was off by a mean 0.11 eV (24% of their mean size), and by 21% in the changes between them, which met our mark. The first figure is 42% in RPBE, 52% in BEEF-vdW and 23% in r²SCAN+rVV10. For the face's state against the deepest, beside the enthalpy of segregation, in 15 cases (C, S, Si and H), rev-vdW-DF2 was off by a mean 0.29 eV (23% of their mean size), and by 56% in the changes between them, which missed our mark. The first figure is 25% in RPBE, 25% in BEEF-vdW and 30% in r²SCAN+rVV10. Those on a lattice site were off by 0.70 eV (50%) and 0.75 eV (79%), against measurements that we had marked beforehand as weak. For the barriers against measured ones, most of which are of diffusion in the bulk and were set beside the inner hop's, in 15 cases (C, H, N and O), rev-vdW-DF2 was off by a mean 0.24 eV (18% of their mean size), and by 34% in the changes between them, which missed our mark. The first figure is 17% in RPBE, 19% in BEEF-vdW and 19% in r²SCAN+rVV10."], "agreement": {"margin": 0.05, "all methods": {"on_each_pair's_order": {"agree": 1, "disagree": 0}}, "RPBE against rev-vdW-DF2": {"on_each_pair's_order": {"agree": 1, "disagree": 0}, "mean_difference": 0.015, "mean_absolute_difference_as_percent_of_the_mean_size": 2.5}, "BEEF-vdW against rev-vdW-DF2": {"on_each_pair's_order": {"agree": 1, "disagree": 0}, "mean_difference": 0.09, "mean_absolute_difference_as_percent_of_the_mean_size": 1.6}, "r²SCAN+rVV10 against rev-vdW-DF2": {"on_each_pair's_order": {"agree": 1, "disagree": 0}, "mean_difference": 0.4, "mean_absolute_difference_as_percent_of_the_mean_size": 5.8}}}]}